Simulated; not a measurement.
{"formula": "CsCu3Zn2V2O10Cl", "space_group": "C2", "property": "relaxed structure and formation energy", "method": {"name": "r²SCAN", "program": "dft", "known_error": "On oxides and halides in our tests, it missed measured formation enthalpies by 0.07 eV per atom and volumes by 1% on average. Its competing phases and elements may have used any of our builds. Put on one zero, their energies agreed within 0.13 meV per atom in nine of ten, but about one magnetic run in fifty ended in another state."}, "notes": ["A learned potential took the relaxation's first steps, and DFT finished it. No distortion of lower symmetry was looked for, except any that an order of spins or orbitals brings, so the crystal may be unstable against one.", "The hull is built from a list of measured and predicted phases of these elements, in the same method. Most of those were relaxed by a learned potential and then loosely by DFT, which in a few left the potential's cell as it was.", "In our tests the cohesive energies of 22 transition metals missed by 0.4 eV per atom on average, and a compound carries its elements' errors in proportion.", "A label such as Cu1 counts that element's sites, in the structure's order.", "Our list of phases has no other structure of this formula, so none was compared.", "Its gap is called direct or indirect in the zone of the magnetic cell, which is twice as large as the crystal's primitive cell and folds its bands.", "r²SCAN can choose the wrong magnetic order, or give one to a crystal that really has none."], "caution": "Some of these results are doubtful; see the notes after them.", "structure": {"cell": {"a": 10.93, "b": 6.388, "c": 8.469, "beta": 90.07}, "sites": [["Cs", "2a", 0, 0, 0], ["Cu", "2b", 0, 0.5291, 0.5], ["Cu", "4c", 0.2463, 0.7613, 0.4999], ["Zn", "4c", 0.1671, 0.5068, 0.2255], ["V", "4c", 0.1683, 0.5073, 0.801], ["O", "4c", 0.0175, 0.5093, 0.7388], ["O", "4c", 0.1675, 0.5073, 0.464], ["O", "4c", 0.1711, 0.507, 0.9981], ["O", "4c", 0.2425, 0.2835, 0.7354], ["O", "4c", 0.2429, 0.7306, 0.7353], ["Cl", "2b", 0, 0.9559, 0.5]], "relaxed_in": "r²SCAN", "before_relaxation": {"source": "a calculated one from the Open Quantum Materials Database", "space_group": "P-3m1", "cell": {"a": 6.38, "c": 8.498}, "sites": [["Cs", "1a", 0, 0, 0], ["Cu", "3f", 0.5, 0, 0.5], ["Zn", "2d", "1/3", "2/3", 0.2245], ["V", "2d", "1/3", "2/3", 0.798], ["O", "2d", "1/3", "2/3", 0.4653], ["O", "2d", "1/3", "2/3", 0.9967], ["O", "6i", 0.4849, 0.5151, 0.7359], ["Cl", "1b", 0, 0, 0.5]]}}, "values": {"formation_energy_eV_per_atom": -1.767, "energy_above_hull_meV_per_atom": 17, "cohesive_energy_eV_per_atom": 4.63, "band_gap_eV": 1.07, "gap_is_direct": false, "least_direct_gap_eV": 1.29, "density_g_per_cm3": 4.22, "volume_Å3_per_atom": 15.56, "magnetic_order": "antiferromagnetic", "kind_of_order_is_decided_in_this_method": false, "net_moment_μB_per_formula_unit": 0.0, "dimensions_of_bonding": 3, "is_polar": true, "nearest_neighbours_Å": {"V–O": 1.67, "Cu–O": 1.86, "Zn–O": 1.93, "Cu–Cl": 2.73, "Cs–O": 3.6}, "neighbours": {"Cs": "18 O at 3.60 to 3.94 Å, 6 V (2 at 4.00, 2 at 4.02 and 2 at 4.09 Å), 6 Zn (4 at 4.11 and 2 at 4.18 Å) and 2 Cl at 4.24 Å", "Cu1": "4 O (2 at 1.86 and 2 at 2.04 Å) and 1 Cl at 2.73 Å [CuO₄Cl square pyramid]", "Cu2": "4 O (2 at 1.86 and 2 at 2.00 Å), 2 Zn at 2.96 Å and 1 Cl at 2.97 Å [1 more Cl at 3.39 Å]", "Zn": "5 O at 1.93 to 2.05 Å [ZnO₅ trigonal bipyramid]", "V": "4 O (1 at 1.67, 2 at 1.73 and 1 at 1.74 Å) [VO₄ tetrahedron]", "O1, O4 and O5": "1 V at 1.73 to 1.74 Å, 1 Cu at 2.00 to 2.04 Å, 1 Zn at 2.04 to 2.05 Å and 2 Cs at 3.84 to 3.94 Å", "O2": "3 Cu at 1.86 Å and 1 Zn at 2.02 Å", "O3": "1 V at 1.67 Å, 1 Zn at 1.93 Å (V–O–Zn 178°) and 3 Cs (1 at 3.60, 1 at 3.66 and 1 at 3.74 Å)", "Cl": "3 Cu (1 at 2.73 and 2 at 2.97 Å) and 2 Cs at 4.24 Å"}, "shortest_distances_of_other_pairs_Å": {"Cu–Cu": 3.07, "Cu–V": 3.14, "Zn–V": 3.6}, "lowest_mixture_of_other_formulas": [{"formula": "Zn2V2O7", "space_group": "C2/c", "share_of_atoms": 0.405, "formation_energy_eV_per_atom": -2.244, "structure_is_from": "the Materials Project"}, {"formula": "CuO", "space_group": "C2/c", "share_of_atoms": 0.316, "formation_energy_eV_per_atom": -0.771, "structure_is_from": "the Materials Project"}, {"formula": "CsZnVO4", "space_group": "Pna2_1", "share_of_atoms": 0.129, "formation_energy_eV_per_atom": -2.323, "structure_is_by_analogy": true}, {"formula": "Cs2ZnCl4", "space_group": "Pnma", "share_of_atoms": 0.092, "formation_energy_eV_per_atom": -1.985, "structure_is_from": "the Materials Project"}, {"formula": "Cs3V5O14", "space_group": "P31m", "share_of_atoms": 0.058, "formation_energy_eV_per_atom": -2.556, "structure_is_by_analogy": true}], "energy_above_that_mixture_meV_per_atom": 17}, "notes_on_the_results": {"notes": ["The crystal's relaxation began in space group P-3m1 with 19 atoms in the primitive cell, and didn't keep that symmetry.", "Through its 4 O and 1 Cl, Cu1 shares edges with 2 Cu and 2 Zn, and corners with 2 Cu (Cu–O–Cu 122°) and 2 V. Through its 4 O and 1 Cl, Cu2 shares edges with 1 Cu and 2 Zn, and corners with 4 Cu (Cu–O/Cl–Cu 118 to 130°) and 2 V. Through its 5 O, Zn shares edges with 3 Cu, and corners with 4 V. Through its 4 O, V shares corners with 3 Cu and 4 Zn. That count leaves out Cs.", "The formation energy is relative to bcc Cs, fcc Cu, hcp Zn, bcc V, O₂ molecules and Cl₂ molecules.", "The magnetic order is undecided, since the lowest states are too close to rank with confidence.", "Without a U, the gap in r²SCAN of a compound with moments on an open d shell can be several times too narrow."]}, "run_times": {"relaxation_and_ground_state": ["The learned potential PET-OMat, first guess at the structure, which DFT may not use (19 atoms): 9 s on 4 vCPUs (AMD EPYC).", "r²SCAN single point, 3 runs (19 atoms): from 13 s (36 k-points, spin-polarised) to 22 s (100 k-points, spin-polarised, light settings) on 4 vCPUs (Intel Xeon), summing to 49 s.", "r²SCAN single point, 8 runs (spin-polarised): from 6 s (19 atoms, 144 k-points, light settings) to 2.6 min (38 atoms, 72 k-points, light settings) on 16 vCPUs, summing to 6.0 min.", "r²SCAN relaxation, 4 runs (spin-polarised): from 18 s (19 atoms, 144 k-points, 2 steps) to 2.1 min (38 atoms, 36 k-points, 10 steps) on 16 vCPUs (Intel Xeon), summing to 3.9 min.", "r²SCAN single point with band energies, 3 runs (38 atoms, 72 k-points, spin-polarised): from 53 s (bands at 31 k-points) to 2.8 min (bands at 68 k-points) on 16 vCPUs, summing to 5.8 min.", "Together these used 4.3 vCPU-hours."]}}